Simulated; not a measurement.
{"formula": "Ni3Be2Si2", "space_group": "R3m", "property": "orbital make-up of the electronic states", "method": {"name": "r²SCAN, with Löwdin's projections of the states", "program": "our DFT code", "known_error": "In our tests on 61 crystals, our DFT code and VASP agreed within 0.05 eV on a centre and 1 point on a share nine times in ten, but another choice of orbitals often changes a share by 10 to 60% of itself, and typically moves a centre by 0.1 eV, or by 0.3 for an early metal's d and 0.7 for a metal's p."}, "notes": ["Our DFT code projects the states on free atoms' orbitals, made orthogonal by Löwdin's method, and our own script averages over energy, so counts and shares are approximate.", "A shell's centre is the mean energy of the middle 80% of its filled states, over all its element's atoms, and its marks are the means around their 10% and 90% points. Its count includes its share of the bonds, so a formally empty shell has one too.", "Energies are from the Fermi level, and states are counted down to −12 eV, or −17 for Si 3p. A shell may have gaps between its marks, so its centre is a mean and needn't be a level. Weight in a distant band can pull a mark far out, and the centre too.", "Densities of states are of both spins, and are converged to about 5%, except beside narrow peaks and in dips. Those at the Fermi level are averaged over about 0.1 eV, so beside a steep edge they take in its tail.", "The rest of the states lies in shells that aren't named, such as most elements' outer s, or in no orbital, as between the atoms. Most metals' empty p shells aren't projected on, so their neighbours' counts and shares take in part of that weight."], "values": {"filled_shells": {"Ni 3d": {"electrons_per_atom": 8.9, "centre_eV": -3.07, "lower_mark_eV": -5.1, "upper_mark_eV": -1.6}, "Si 3p": {"electrons_per_atom": 2.8, "centre_eV": -4.92, "lower_mark_eV": -7.9, "upper_mark_eV": -1.5}}, "states_at_the_fermi_level_per_eV_per_atom": 0.32, "mean_states_per_eV_per_atom_in_ranges_from_the_fermi_level": {"−1.5 to 0 eV": 0.32, "−0.3 to 0 eV": 0.29, "0 to 0.3 eV": 0.41, "0 to 1.5 eV": 0.29}, "shares_at_the_fermi_level_percent": {"Ni 3d": 52, "Si 3p": 23, "the rest": 26}, "states_at_the_fermi_level_per_eV_per_atom_of_its_element": {"Ni 3d": 0.38, "Si 3p": 0.25}}, "structure": {"cell": {"a": 3.762, "c": 18.05}, "sites": [["Ni", "3a", 0, 0, 0], ["Ni", "3a", 0, 0, 0.2539], ["Ni", "3a", 0, 0, 0.5074], ["Be", "3a", 0, 0, 0.1235], ["Be", "3a", 0, 0, 0.6394], ["Si", "3a", 0, 0, 0.3836], ["Si", "3a", 0, 0, 0.8705]], "relaxed_in": "r²SCAN", "starting_structure": "a calculated one from the Open Quantum Materials Database"}, "ground_state": {"method": "r²SCAN", "program": "our DFT code", "energy_above_hull_meV_per_atom": 15, "magnetic_order": "none"}, "notes_on_the_results": {"notes": ["Within 1.5 eV of the Fermi level the density of states, per eV and atom and averaged over about 0.1 eV, is highest (0.72) at the lower end of that range. Within 1.5 eV of the Fermi level it is lowest (0.15) at the upper end of that range."]}, "run_times": {"this_property": ["Our DFT code, r²SCAN single point with density of states (7 atoms, 11×11×11 k-mesh, 20×20×20 k-mesh for the density of states): 2.1 min on 16 vCPUs (Intel Xeon)."]}}